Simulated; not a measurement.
{"title": "On bare amorphous Al₂O₃, one Al atom takes 1 OCH₃", "sort": "removal by an acid", "process": "A model of a step in thermal atomic layer etching. Materials and reagents are varied systematically, so this pair needn't be a known or workable etch.", "surface": "bare amorphous Al₂O₃. The reacting atom is one of the top Al atoms, chosen for its low coordination. It starts with 3 O as neighbours.", "notation": "Each energy is that of its equation's right side less the left, so it's negative where energy is released. What isn't in square brackets is a gas.", "series": [{"series": "On oxides, a metal atom takes 1 OCH₃", "what_changes": "the surface", "here": "bare amorphous Al₂O₃"}, {"series": "On bare amorphous Al₂O₃, one Al atom takes 1 of an anionic ligand", "what_changes": "the ligand", "here": "OCH₃"}, {"series": "On bare amorphous Al₂O₃, one Al atom takes one OCH₃ after another", "what_changes": "their number", "here": 1}], "method": {"slab": "The slab was cut from a glass that the learned potential PET-MAD-S 1.6 quenched from the melt, and that r²SCAN+rVV10 relaxed to zero stress. Its lower part is held, and carries three split water molecules. That potential placed the water, and annealed the slab, and r²SCAN+rVV10 then chose among several forms. For this record DFT relaxed all but the 52 held atoms of the slab's 99 (Al₃₆H₆O₅₇), in a periodic cell of 10.36 by 10.70 Å at 90° (1.11 nm²) that is 30 Å high.", "dft": "Plane-wave PAW DFT in our DFT code, with a cutoff of 570 eV (around which the plane waves fade out), the Γ point alone, Gaussian smearing of 0.02 eV and a dipole correction. Each gas is one molecule in a box, at the same cutoff. Structures were converged on r²SCAN+rVV10's own forces, to 0.03 eV/Å unless a doubt says otherwise, by our optimiser, in which a learned potential only chooses the next point. Each energy is then a single point with a search for lower electronic states, magnetic ones included. The values in HSE06-D3(BJ), rev-vdW-DF2, RPBE and ωB97M-V are such single points on r²SCAN+rVV10's structures, and not those methods' own minima or saddles. RPBE has no dispersion term, so can put a state that dispersion binds, as it does a large adsorbed molecule, far too high.", "search": "Each changed surface was searched with the potential PET-MAD-S 1.6, learned from r²SCAN without spin, with D3(BJ) added, in 432 relaxations from random starts, short hot dynamics, ligands placed anew, hops of anions and hops of protons. Only forms in which every ligand is whole and bonded to the reacting atom, and no other metal atom has moved by over 1.6 Å, were counted. Those counts include a deeper search, from new starts and with more moves of anions, for the surface with 1 OCH₃ on its Al atom and 1 H on its O atoms. Molecules' shapes and spins were searched with the learned potential OrbMol-v2. DFT relaxed the lowest one or few of each, and its own lowest is given. A lower form may exist."}, "known_errors": ["This sort missed our check against whether acetylacetone etches oxide powders continuously, a little or not at all, which tests only an order. Over 9 cases, the energy of an atom's whole removal from one flat face in r²SCAN+rVV10 put 7 of 20 like pairs (35%) in the measured order, where the mark was 75% and chance gives 50%. So these energies alone don't tell which oxides an acid etches. No other acid was tested. Split afterwards, 4 of 6 pairs of one valence were right, but only 3 of the other 14. The likely reason is that these energies lack the entropy of the gas that is used up, and so favour a metal that takes more ligands.", "A search with twice the effort and another seed led DFT to a form of one of the changed surfaces over 0.1 eV lower in 11 of 46 repeated cases (by up to 1.33 eV). Those repeats were made without any deeper search. On halides, slabs with 1.5 to 2.1 times the atoms changed 12 cases' energies by 0.076 eV on average (2.1% of their mean size), and by at most 0.22. VASP, on the same structures and where it found the same total moments, changed 26 cases' energies by 0.035 eV on average (1.3% of their mean size), and by at most 0.18. A finer k-mesh changed 24 cases' energies by 0.007 eV on average (0.2% of their mean size), and by at most 0.08.", "With two or more ligands on the atom, one search alone can miss a far lower form. ", "Molecules and crystals passed our check of the changes between like cases, against measured or tabulated enthalpies, which include the vibrations that these energies lack. r²SCAN+rVV10's mean errors, with their shares of the enthalpies' mean size, were 0.17 eV (5%) for 19 sublimations of halides, 0.10 eV (9%) for 13 gaseous dimers and adducts, 0.31 eV (33%) for 9 gas reactions that each exchange two to four F for Cl (half of it from InF₃ alone) and 0.33 eV (35%) for 4 reactions that form gaseous acetylacetonates. In the first two groups its values mostly lie above the enthalpies. On r²SCAN+rVV10's structures the four shares were 4, 8, 50 and 52% in HSE06-D3(BJ); 11, 10, 39 and 46% in rev-vdW-DF2; 43, 42, 41 and 53% in RPBE; 4, 5, 35 and 24% in ωB97M-V.", "Energies are electronic ones, extrapolated to no smearing, with no zero-point, thermal or entropy terms and no spin–orbit coupling. They hold for this slab and coverage, and the slab's size wasn't varied for this case.", "These are differences between minima. No barrier was calculated, nor any decomposition of the ligands, and each gas is the one written molecule, though some would condense or form larger ones."], "doubts": ["This is one patch of 1.1 nm² of one glass, whose sites differ from each other and from other patches'."], "values": [{"quantity": "energy to take up the last ligand from its acid", "definition": "[the starting surface] + CH₃OH → [the surface with 1 OCH₃ on its Al atom and 1 H on its O atoms]", "eV": {"r²SCAN+rVV10": -2.54, "HSE06-D3(BJ)": -2.49, "rev-vdW-DF2": -2.21, "ωB97M-V": -2.52}}], "states": {"about": "All of these are r²SCAN+rVV10's, unless a key names another method. An atom's number is its place in the cell, and a bonded neighbour is any atom within about 1.3 times the sum of the covalent radii. A slab's gap and edges are those of the whole thin slab at its k-points, surface states and underside included, so they aren't the material's own. The dipole is the whole cell's, and is positive where its positive end is on top. Numbers differ from state to state. Positions are those of the reacting atom, its ligands and their bonded neighbours, or of the atoms around a vacancy, with the vacuum along +z.", "each": [{"state": "the starting surface", "formula": "Al₃₆H₆O₅₇", "bonded_neighbours_Å": {"Al88": "O71 1.67, O82 1.67, O61 1.76"}, "bonds_that_tie_it_to_the_surface_Å": {"Al88": [1.67, 1.67, 1.76]}, "bader_charges_e": {"Al88": 2.54}, "gap_eV": {"r²SCAN+rVV10": 4.33, "HSE06-D3(BJ)": 5.39}, "band_edges_from_the_vacuum_eV": {"r²SCAN+rVV10": {"highest_filled": -7.2, "lowest_empty": -2.87}, "HSE06-D3(BJ)": {"highest_filled": -8.03, "lowest_empty": -2.64}}, "dipole_e_Å": -0.65, "positions_Å": "O61 0.70 5.59 14.79; O71 -1.60 6.80 16.09; O82 1.18 8.15 15.52; Al88 -0.02 6.99 15.59"}, {"state": "the surface with 1 OCH₃ on its Al atom and 1 H on its O atoms", "formula": "Al₃₆CH₁₀O₅₈", "other_starts_relaxed_by_dft_lie_higher_by_eV": [0.06, 0.56, 0.56, 0.97, 1.01], "bonded_neighbours_Å": {"Al88": "O82 1.70, O61 1.74, O101 1.81, O50 1.95, O56 2.35", "H100": "O71 0.96"}, "bonds_that_tie_it_to_the_surface_Å": {"Al88": [1.7, 1.74, 1.95, 2.35]}, "ligands'_bonds_to_metal_atoms_Å": ["OCH₃: O101–Al88 1.81, O101–Al89 1.91"], "rise_from_its_starting_place_Å": -0.9, "bader_charges_e": {"Al88": 2.58, "O101": -1.46, "sum over the ligands": -0.86}, "gap_eV": {"r²SCAN+rVV10": 4.44, "HSE06-D3(BJ)": 5.47}, "band_edges_from_the_vacuum_eV": {"r²SCAN+rVV10": {"highest_filled": -6.76, "lowest_empty": -2.32}, "HSE06-D3(BJ)": {"highest_filled": -7.58, "lowest_empty": -2.11}}, "dipole_e_Å": -0.38, "positions_Å": "O50 0.22 7.50 12.81; O56 -1.71 5.95 13.50; O61 0.70 5.54 14.67; O71 -3.03 12.18 15.67; O82 1.13 8.14 15.33; Al88 -0.07 7.11 14.70; Al89 -2.68 5.65 15.02; H100 -3.93 12.43 15.93; O101 -1.47 6.88 15.83; C102 -1.67 7.71 16.97; H103 -0.86 8.44 17.03; H104 -2.63 8.24 16.88; H105 -1.68 7.10 17.87"}, {"state": "CH₃OH", "formula": "CH₄O", "bonded_neighbours_Å": {"H1": "O2 0.96"}, "bader_charges_e": {"H1": 0.56, "O2": -1.11}}]}, "run_times": ["r²SCAN+rVV10 relaxation in our DFT code, with the learned potential PET-MAD choosing the steps, 7 runs (99 to 105 atoms): 40 to 134 s each on 16 vCPUs (AMD EPYC, Intel Xeon).", "r²SCAN+rVV10 single point in our DFT code, with a search for lower electronic states, 7 runs (99 to 105 atoms): 35 to 200 s each on 16 vCPUs (AMD EPYC, Intel Xeon).", "search for low forms with the learned potential PET-MAD and D3(BJ), 4 runs (101 to 105 atoms): 1,131 to 3,011 s each on 16 vCPUs (AMD EPYC, Intel Xeon).", "search for low forms with the learned potential PET-MAD and D3(BJ), 2 runs (99 atoms): 2,168 to 2,262 s each on 32 vCPUs (AMD EPYC).", "rev-vdW-DF2 single point in our DFT code, with a search for lower electronic states, 2 runs (99 to 105 atoms): 41 to 52 s each on 16 vCPUs (AMD EPYC, Intel Xeon 6975P-C).", "RPBE single point in our DFT code, with a search for lower electronic states, 2 runs (99 to 105 atoms): 21 to 36 s each on 16 vCPUs (AMD EPYC).", "HSE06-D3(BJ) single point in our DFT code, with a search for lower electronic states (99 atoms): 18 s on one H200.", "ωB97M-V single point in our DFT code, with a search for lower electronic states (99 atoms): 24 s on one H200.", "HSE06-D3(BJ) single point in our DFT code, with a search for lower electronic states (105 atoms): 13 s on one H100.", "ωB97M-V single point in our DFT code, with a search for lower electronic states (105 atoms): 27 s on one H100.", "search for a molecule's low forms with the learned potential OrbMol-v2 (6 atoms): 9 s on 8 vCPUs (Intel Xeon).", "r²SCAN+rVV10 relaxation of a molecule in our DFT code, with the learned potential OrbMol-v2 choosing the steps (6 atoms): 14 s on 16 vCPUs (AMD EPYC).", "r²SCAN+rVV10 single point of a molecule in our DFT code, with a search for lower electronic states (6 atoms): 38 s on 8 vCPUs (AMD EPYC).", "rev-vdW-DF2 single point of a molecule in our DFT code, with a search for lower electronic states (6 atoms): 20 s on 8 vCPUs (AMD EPYC).", "RPBE single point of a molecule in our DFT code, with a search for lower electronic states (6 atoms): 15 s on 8 vCPUs (AMD EPYC).", "HSE06-D3(BJ) single point of a molecule in our DFT code, with a search for lower electronic states (6 atoms): 24 s on 8 vCPUs (AMD EPYC).", "ωB97M-V single point of a molecule in our DFT code, with a search for lower electronic states (6 atoms): 80 s on 8 vCPUs (AMD EPYC)."]}